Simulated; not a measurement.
{"formula": "KLuSe2", "space_group": "R-3m", "property": "band gap", "method": {"name": "HSE06, without phonons or spin–orbit coupling, but for the values that name the coupling", "program": "dft", "known_error": "In our tests on 150 semiconductors to which it gave 1 to 4 eV, HSE06 missed the measured gap by 0.3 eV on average, and was up to about 1 eV too narrow in ionic ones."}, "notes": ["The change that spin–orbit coupling makes to the gap is from HSE06 made self-consistent with it.", "In our tests on 16 gaps under 4 eV, HSE06 with the coupling was 0.2 eV narrower than measured on average, and it can be 1 eV narrower in an ionic crystal.", "Coordinates of k are in the reciprocal axes of the conventional cell."], "values": {"band_gap_eV": 2.78, "gap_type": "indirect", "valence_top_at": "Γ", "conduction_bottom_at": "zone-boundary point k = (0, 0.5, 1)", "least_direct_gap_eV": 3.84, "least_direct_gap_at": "zone-boundary point k = (0, 0.5, 1)", "band_gap_with_spin_orbit_eV": 2.6, "least_direct_gap_with_spin_orbit_eV": 3.71}, "structure": {"cell": {"a": 4.091, "c": 22.634}, "sites": [["K", "3a", 0, 0, 0], ["Lu", "3b", 0, 0, 0.5], ["Se", "6c", 0, 0, 0.2347]], "relaxed_in": "r²SCAN+rVV10", "starting_structure": "a calculated one, made by putting other elements into a structure from the Materials Project or the Crystallography Open Database and relaxing it with the learned potential PET-OMat"}, "ground_state": {"method": "r²SCAN+rVV10", "program": "dft", "energy_above_hull_meV_per_atom": 0, "band_gap_eV": 2.27, "magnetic_order": "none"}, "run_times": {"this_property": ["HSE06 single point with band energies (4 atoms, 100 k-points, bands at 2 k-points): 12 s on 16 vCPUs (AMD EPYC).", "r²SCAN+SOC single point with band energies (4 atoms, 50 k-points, with a search for the band edges over many further k-points): 7 s on 16 vCPUs (AMD EPYC).", "HSE06+SOC single point (4 atoms, 100 k-points): 31 s on 16 vCPUs (AMD EPYC).", "r²SCAN single point, 2 runs (4 atoms): 3 s (100 k-points) and 7 s (392 k-points) on 4 vCPUs (AMD EPYC).", "r²SCAN single point with band energies, 2 runs (4 atoms, 100 k-points): 5 s (bands at 8 k-points) and 7 s (bands at 68 k-points) on 4 vCPUs (AMD EPYC).", "Together these used 15 vCPU-minutes."]}}